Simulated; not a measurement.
{"formula": "Li5PS4Cl2", "space_group": "Amm2", "property": "orbital make-up of the electronic states", "method": {"name": "r²SCAN, with Löwdin's projections of the states", "program": "our DFT code", "known_error": "In our tests on 61 crystals, our DFT code and VASP agreed within 0.05 eV on a centre and 1 point on a share nine times in ten, but another choice of orbitals often changes a share by 10 to 60% of itself, and typically moves a centre by 0.1 eV, or by 0.3 for an early metal's d and 0.7 for a metal's p."}, "notes": ["Our DFT code projects the states on free atoms' orbitals, made orthogonal by Löwdin's method, and our own script averages over energy, so counts and shares are approximate.", "A shell's centre is the mean energy of the middle 80% of its filled states, over all its element's atoms, and its marks are the means around their 10% and 90% points. Its count includes its share of the bonds, so a formally empty shell has one too.", "Energies are from the valence-band top, and states are counted down to −17 eV. A shell may have gaps between its marks, so its centre is a mean and needn't be a level. Weight in a distant band can pull a mark far out, and the centre too.", "The shares of the highest filled and the lowest empty state are means over any states that are degenerate with them. Those within 0.3 eV can differ, since a flatter band nearby can outweigh that state.", "The remaining notes are on the crystal's structure and ground state.", "The gap in r²SCAN is typically 20 to 30% too narrow, by our tests."], "caution": "Some of these results are doubtful; see the notes after them.", "structure": {"cell": {"a": 7.181, "b": 10.397, "c": 5.97}, "sites": [["Li", "2a", 0, 0, 0], ["Li", "8f", 0.254, 0.1926, 0.4868], ["P", "2b", 0.5, 0, 0.9434], ["S", "4c", 0.2673, 0, 0.7431], ["S", "4e", 0.5, 0.1601, 0.1456], ["Cl", "4d", 0, 0.1767, 0.2341]], "relaxed_in": "r²SCAN", "starting_structure": "a calculated one from the Materials Project"}, "values": {"filled_shells": {"P 3p": {"electrons_per_atom": 2.8, "centre_eV": null, "lower_mark_eV": null, "upper_mark_eV": -4.2}, "S 3p": {"electrons_per_atom": 4.8, "centre_eV": -1.97, "lower_mark_eV": null, "upper_mark_eV": -0.5}, "Cl 3p": {"electrons_per_atom": 5.8, "centre_eV": -2.67, "lower_mark_eV": -3.6, "upper_mark_eV": -1.5}}, "shares_within_0.3_eV_of_the_valence_band_top_percent": {"S 3p": 96, "Cl 3p": 1, "the rest": 2}, "shares_within_0.3_eV_of_the_conduction_band_bottom_percent": {"S 3p": 50, "P 3p": 2, "Cl 3p": 1, "the rest": 47}, "shares_of_the_highest_filled_state_percent": {"S 3p": 97, "Cl 3p": 1, "the rest": 1}, "shares_of_the_lowest_empty_state_percent": {"S 3p": 53, "Cl 3p": 1, "the rest": 47}}, "ground_state": {"method": "r²SCAN", "program": "our DFT code", "energy_above_hull_meV_per_atom": 19, "magnetic_order": "none"}, "notes_on_the_results": {"notes": ["Part of P 3p lies far down, among the s bands, which pull its lower mark down to −12.4 eV, and can pull its centre too, which comes out at −7.31 eV, so neither is given as a value.", "Part of S 3p lies far down, among the s bands, which pull its lower mark down to −5.2 eV, so that isn't given as a value.", "The rest of the states lies in shells that aren't named, such as most elements' outer s, or in no orbital, as between the atoms. At the conduction-band bottom it is so large that the named shells are a poor description. Most metals' empty p shells aren't projected on, so their neighbours' counts and shares take in part of that weight."]}, "run_times": {"this_property": ["Our DFT code, r²SCAN single point with density of states (12 atoms, 100 k-points, 968-point k-mesh for the density of states): 20 s on 16 vCPUs (Intel Xeon)."]}}